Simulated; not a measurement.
{"formula": "Al17O21N3", "space_group": "P1", "property": "point defect", "of": {"defect": "Yb on Al's site", "site": ["Al", "1a", 0.744, 0.3687, 0.505]}, "method": {"name": "r²SCAN supercell at one k-point, searched from several starting structures in PBEsol, corrected for its size, and set against HSE06's band edges", "program": "VASP 6.6.1, with our DFT code for the band edges and the permittivity, and pydefect 0.10.1 for the correction", "known_error": "Levels of a 4f shell weren't checked against measurement, but in r²SCAN Eu's lay 1.1 and 2.9 eV nearer the valence band, in two crystals, than an empirical model of spectra puts them; formation energies were 0.5 eV off for Schottky and Frenkel pairs, nearly all in halides, and a like calculation of neutral oxygen vacancies was 0.8 eV off."}, "notes": ["Only the nearest neighbours are listed, so longer bonds may be left out.", "The remaining notes are on the crystal's structure and ground state.", "The gap in r²SCAN is typically 20 to 30% too narrow, by our tests."], "caution": "Some of these results are doubtful; see the notes after them.", "values": {"stable_charges": null, "transition_levels": null, "formation_energy_with_fermi_level_at_valence_band_top_eV": null, "formation_energy_with_fermi_level_in_mid_gap_eV": null}, "structure": {"cell": {"a": 5.656, "b": 7.923, "c": 9.643, "alpha": 66.24, "beta": 73, "gamma": 89.6}, "sites": [["Al", "1a", 0, 0, 0], ["Al", "1a", 0.0035, 0.9971, 0.5058], ["Al", "1a", 0.0824, 0.7012, 0.8335], ["Al", "1a", 0.1705, 0.1707, 0.6706], ["Al", "1a", 0.1809, 0.6571, 0.1637], ["Al", "1a", 0.2632, 0.6252, 0.5082], ["Al", "1a", 0.3358, 0.3366, 0.8489], ["Al", "1a", 0.3517, 0.3309, 0.3306], ["Al", "1a", 0.419, 0.0327, 0.1677], ["Al", "1a", 0.5026, 0.9963, 0.5072], ["Al", "1a", 0.5951, 0.9652, 0.8413], ["Al", "1a", 0.6521, 0.6619, 0.6833], ["Al", "1a", 0.6692, 0.6589, 0.1627], ["Al", "1a", 0.744, 0.3687, 0.505], ["Al", "1a", 0.8243, 0.3295, 0.8465], ["Al", "1a", 0.8287, 0.8228, 0.3447], ["Al", "1a", 0.9233, 0.294, 0.1779], ["O", "1a", 0.0096, 0.2475, 0.0021], ["O", "1a", 0.0145, 0.2391, 0.5029], ["O", "1a", 0.1456, 0.904, 0.1723], ["O", "1a", 0.1682, 0.4164, 0.1891], ["O", "1a", 0.1678, 0.4046, 0.6833], ["O", "1a", 0.1694, 0.9242, 0.6612], ["O", "1a", 0.3206, 0.089, 0.843], ["O", "1a", 0.3272, 0.0814, 0.3427], ["O", "1a", 0.338, 0.5754, 0.8327], ["O", "1a", 0.3429, 0.5828, 0.3256], ["O", "1a", 0.4944, 0.7577, 0.0202], ["O", "1a", 0.504, 0.2407, 0.9958], ["O", "1a", 0.6619, 0.4175, 0.6837], ["O", "1a", 0.6679, 0.4205, 0.1813], ["O", "1a", 0.6804, 0.9111, 0.6662], ["O", "1a", 0.6897, 0.9046, 0.1726], ["O", "1a", 0.8415, 0.0676, 0.3468], ["O", "1a", 0.8399, 0.5764, 0.8219], ["O", "1a", 0.8477, 0.5951, 0.326], ["O", "1a", 0.9982, 0.7589, 0.5003], ["O", "1a", 1.0001, 0.7455, 0.0138], ["N", "1a", 0.4823, 0.2355, 0.5063], ["N", "1a", 0.5239, 0.7585, 0.506], ["N", "1a", 0.8615, 0.0944, 0.8359]], "relaxed_in": "r²SCAN", "starting_structure": "a calculated one from the Materials Project"}, "ground_state": {"method": "r²SCAN", "program": "our DFT code", "energy_above_hull_meV_per_atom": 52, "magnetic_order": "none"}, "notes_on_the_results": {"notes": ["Charges from +1 to −1 were calculated, in a supercell of 82 atoms whose images lie 9.6 Å apart. There, at one mean-value k-point, away from Γ, VASP relaxed ten defect structures with PBEsol, and then, with r²SCAN, the best at each charge that the defect held. A relaxation stops, often at its first step in the second functional, once it is predicted to gain under 4 meV more in the first or 8 meV in the second, and that gain is counted. One that runs out of steps may have up to 50 meV left. The size correction (after Kumagai and Oba) uses a static permittivity of 8.9 to 9.5 by axis. Of three sites it is on the one that is lowest at a charge of −1, by 0.48 and 1.13 eV in PBEsol. Its other charges were started only there, and on another site its levels may differ. Of the 17 sites that Al has, only three were calculated.", "The band edges are HSE06's, by our DFT code, 5.9 eV apart. Aligned by the mean electrostatic potential, HSE06's valence-band top lies 0.80 eV below r²SCAN's, and its conduction-band bottom 0.07 eV above r²SCAN's, whose gap is 4.99 eV with the supercell's settings. Unless it is said below, a deep level stays put while those edges move, so its depth changes by that edge's shift.", "The defect's levels aren't settled, since at a charge of +1 and 0 a run didn't finish or didn't settle.", "The study goes on without counting those runs of the defect, so none of the numbers below is settled. That leaves no calculated state at a charge of +1, though one there may be stable. It may lie far lower, so any formation energy below may be far too high, and any charge beyond those that were calculated is a guess. As the Fermi level rises through the gap, the defect's charge goes from 0 to −1. (0/−1) lies 4.06 eV above the valence-band top and 1.81 eV below the conduction-band bottom. A missing state could only deepen the acceptor level.", "At a charge of −1, it has 3 O at 2.12 Å and 1 N at 2.13 Å, where Al had 1 N at 1.82 Å and 3 O at 1.84 to 1.86 Å. At a charge of 0, with one unpaired electron and 94% of the atoms' spin on one Yb, it has 1 N at 2.05 Å and 3 O at 2.08 Å, where Al had 1 N at 1.82 Å and 3 O at 1.84 to 1.86 Å.", "Formation energy, not settled: 1.73 eV with the Fermi level in mid-gap (1.73 eV at the valence-band top and −0.08 eV at the conduction-band bottom), under the conditions of growth that favour the defect most, with chemical potentials, counted from the elements at 0 K, of −2.31 eV for Yb and −1.57 eV for Al, in equilibrium with solid Al₂O₃ from the Materials Project and solid Yb₃Al₅O₁₂ from the Materials Project. Where the energy is below zero, the defect would form until it had moved the Fermi level. These energies put the crystal 52 meV per atom above its competing phases of other formulas, so it is taken as level with them, which narrows the chemical potentials' range or fixes them.", "At a charge of −1 the defect can capture a hole from the valence-band top, which frees 4.06 eV. Its luminescence isn't settled, since its levels aren't, so these numbers are only for information. The atoms then move, by 0.9 amu^½ Å in mass-weighted distance, and give 0.79 eV to phonons, so the emission peaks at 3.27 eV. Of that relaxation, 0.45 eV is the correction for the cell's size, mostly for the ions' polarisation beyond it. The motion and its forces are only those within the cell. By the forces that set off that motion, the phonons' mean energy is 96 meV, and so the Huang–Rhys factor is 8.3. That makes the band 0.65 eV wide at half its height in the cold, and 0.67 eV at 300 K. The two states' parabolas cross 3.4 eV up, which is the classical barrier to capture without light. Any error in HSE06's gap passes into these energies.", "At a charge of +1 and 0 at least one starting structure didn't settle, or rearranged the whole cell, and is left out. Where Yb has a partly filled d or f shell, its levels are less sure, since r²SCAN misplaces such a shell. Spin–orbit coupling is left out, though it is strong in the f shell of Yb."]}, "run_times": {"this_property": ["Our DFT code, r²SCAN single point (41 atoms, 36 k-points): 31 s on 4 vCPUs (Intel Xeon 6975P-C).", "Our DFT code, HSE06 single point with band energies (41 atoms, 16 k-points, bands at 2 k-points): 3.2 min on 16 vCPUs (AMD EPYC).", "Our DFT code, r²SCAN single point with band energies (41 atoms, 54 k-points, bands at 4 k-points): 38 s on 4 vCPUs (AMD EPYC 9R45).", "Our DFT code, r²SCAN DFPT Γ-point phonons, permittivity and Born charges with their ground state (41 atoms, 36 k-points, further k-points of its own for the field's response): 2.4 min on 16 vCPUs (AMD EPYC).", "pydefect, finite-size charge corrections, 7 runs: 2 to 3 s each on 4 vCPUs, summing to 16 s.", "Its runs, timed or not, include those on the perfect crystal, and any on an element, but not those behind its hull of competing phases."]}}